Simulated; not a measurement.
{"material": "amorphous SiO₂/largely crystalline HfO₂ with an oxide layer of 75% La and 25% Nb", "family": "dipole layers between amorphous silica and largely crystalline hafnia", "design": {"dopant": "Nb", "codopant": "La", "share": 75}, "added_cations_1e14_per_cm2": {"La": 5.44, "Nb": 1.81}, "method": "Learned potentials made this structure. NEP89 quenched the two films, and PET-MAD relaxed them, and then, with every mass set to 25 u, melted the middle of the stack at 5000 K, held it at 3200 K for 4.5 ps, cooled it to 1400 K in 9 ps and then to 100 K, and relaxed it. r²SCAN at 500 eV (PAW, Γ point, dipole correction) then relaxed it for up to 12 steps, towards 0.12 eV/Å. Atoms tagged 0 stayed where the potentials put them, and those tagged 2 moved as one body. The undoped stacks' and crystalline oxides' values were calculated beforehand in the DFT code, with the same PAW files. A threshold shift is the vacuum step of a blank, which is the same stack with a layer of HfO₂, less this stack's.", "check_against_measurements": "This method missed its check: for six elements, differences between mean shifts were 0.32 V off, where 0.25 was allowed and predicting no change gives 0.44. That supports a large change's direction, and not its size. The other quantities are unchecked. No measured shift was compared for Nb.", "limits": "There is no silicon channel, gate metal or fixed charge, and the layer was put at the interface by hand. The potentials have no explicit long-range electrostatics. PET-MAD's energies favour large dipoles more than r²SCAN's do, so it probably exaggerates differences between layers. The slab's free faces can set its gap. The melt's height is fixed by an assumed volume for each oxide, which the added thickness mostly repeats.", "note": "This is one small glass. Its step scatters from glass to glass by 0.6 to 1.2 V, depending on the layer, so only the mean of many is a prediction. A state's shares are as the DFT code divides it among the atoms, and another division would give other shares.", "zero_of_the_shifts": "The blank only adds HfO₂ to HfO₂, which should shift nothing, yet its vacuum step lies 0.26 ± 0.05 V from that of the stack with no layer, for an unknown cause. So the zero of these shifts is unsure by about that much, and those from the blank were mostly more negative than the measured ones.", "threshold_shift_of_all_cells_V": {"mean": -0.548, "standard_error": 0.065, "cells": 128, "mean_from_the_stack_with_no_layer": -0.283}, "r2SCAN": {"vacuum_step_hafnia_less_silica_eV": -1.527, "slab_gap_eV": 3.766, "highest_filled_state_shares": {"O": 0.93, "Si": 0.03, "Hf": 0.0, "La": 0.04, "Nb": 0.0}, "lowest_empty_state_shares": {"O": 0.32, "Si": 0.0, "Hf": 0.04, "La": 0.06, "Nb": 0.58}, "threshold_shift_V": 0.11, "largest_force_left_eV_per_angstrom": 0.092, "dopants": {"La": {"effective_coordination_number": 5.73, "oxygen_bond_angstrom": 2.452, "share_of_its_oxygens_on_Si": 0.4, "share_of_its_oxygens_on_Hf": 0.53}, "Nb": {"effective_coordination_number": 4.13, "oxygen_bond_angstrom": 1.887, "share_of_its_oxygens_on_Si": 0.0, "share_of_its_oxygens_on_Hf": 0.67}}, "Si_O_Si_bridges": 43, "oxygens_on_one_Si": 10, "O_O_bonds": 0}, "structure_from_the_learned_potentials": {"cell_angstrom": [10.5, 10.5, 30.0], "elements": "O O O O O O Si O O O O O Si Si O O Si O O Si O O Si Si O O O Si O Si Si O O O O O Si O O O Si O O Si Si Si O Si Si Si Si Si O O Si Si O O O O O Si O O Si O O O O O O O Hf O Hf Hf O Hf Hf Hf O Hf O O O O O O O Hf Hf O Hf Hf O O O O Hf O O O Hf O O O O Hf O O O O O Hf O O O Hf Hf Hf O Hf O O O Hf Hf O O O O O O O O O O Hf Hf O O O Hf O La O O Nb O O O La La O La O O O La La O O O Nb O O", "tags": "1101110100001111010000111111010101100110101000101111100111111001100000012111212122221221212121112122112121121112211121111222212211221222212111221111111111111111111111", "positions_angstrom": [[10.087, 3.404, 11.112], [3.863, 1.091, 12.904], [5.738, 10.232, 6.443], [5.611, 8.682, 13.338], [5.131, 3.224, 12.242], [4.79, 1.655, 10.351], [6.43, 6.566, 7.671], [1.328, 5.285, 11.373], [1.25, 0.537, 7.556], [0.655, 1.933, 5.435], [3.642, 8.702, 6.881], [6.142, 5.999, 9.193], [7.349, 3.418, 13.774], [5.168, 6.895, 10.182], [10.104, 1.232, 9.204], [6.18, 0.376, 12.103], [0.728, 7.141, 8.072], [2.374, 2.169, 9.296], [9.621, 7.134, 5.525], [8.644, 1.46, 8.41], [10.139, 5.967, 7.829], [3.02, 0.403, 5.763], [5.025, 4.79, 12.716], [9.672, 0.672, 16.049], [7.868, 8.814, 11.839], [9.438, 0.971, 11.865], [9.204, 7.712, 16.629], [0.849, 3.887, 12.053], [0.461, 9.756, 5.33], [6.309, 9.175, 11.971], [0.999, 1.764, 8.592], [4.946, 5.903, 11.466], [2.16, 6.698, 7.42], [0.9, 7.3, 9.644], [7.821, 2.928, 12.309], [4.944, 6.432, 6.957], [1.363, 0.512, 5.939], [8.023, 2.235, 9.755], [9.963, 7.157, 11.822], [7.773, 0.113, 8.184], [3.487, 1.051, 9.645], [8.379, 9.39, 6.014], [8.403, 3.964, 14.872], [7.14, 9.61, 7.071], [4.124, 10.233, 6.82], [3.674, 7.267, 7.592], [6.556, 2.244, 14.587], [10.28, 2.947, 6.42], [0.948, 6.876, 11.201], [8.992, 8.046, 12.75], [2.378, 1.121, 12.182], [8.857, 2.359, 11.193], [1.963, 2.661, 11.921], [0.056, 8.493, 7.476], [9.87, 8.713, 6.024], [5.096, 1.632, 11.933], [1.29, 0.354, 13.06], [2.066, 7.772, 11.893], [8.302, 7.202, 13.909], [10.471, 6.828, 19.107], [9.79, 9.298, 13.423], [9.252, 5.818, 6.473], [8.962, 2.128, 6.958], [5.61, 8.374, 10.739], [10.169, 0.321, 13.149], [9.746, 4.379, 5.829], [3.961, 7.389, 9.187], [6.796, 8.162, 7.734], [7.65, 5.815, 6.878], [4.055, 0.388, 8.314], [0.745, 3.134, 7.736], [2.664, 0.243, 10.81], [5.179, 6.732, 23.14], [1.222, 5.917, 17.04], [4.259, 8.23, 17.187], [8.769, 5.602, 19.015], [5.178, 2.848, 24.613], [6.827, 8.163, 20.564], [3.428, 4.144, 24.243], [5.365, 0.421, 19.515], [1.679, 2.849, 24.615], [6.93, 9.396, 24.241], [10.429, 0.366, 22.855], [6.929, 2.895, 22.659], [6.672, 1.969, 19.012], [5.181, 8.101, 24.611], [5.178, 0.041, 24.665], [9.803, 9.47, 19.105], [3.427, 2.894, 22.658], [1.624, 5.593, 19.216], [3.429, 9.395, 24.241], [8.681, 7.295, 21.047], [6.926, 4.145, 24.243], [10.355, 3.097, 20.633], [1.73, 6.946, 20.965], [8.69, 4.414, 20.701], [3.429, 0.367, 22.851], [5.025, 1.186, 16.882], [8.677, 6.731, 23.141], [10.432, 8.145, 22.654], [0.16, 9.984, 16.482], [8.733, 1.886, 20.976], [10.429, 9.392, 24.242], [1.497, 1.761, 20.836], [3.43, 5.617, 22.854], [9.895, 2.0, 16.957], [5.131, 1.689, 21.068], [1.678, 6.731, 23.139], [1.729, 4.315, 20.813], [5.001, 4.149, 20.526], [3.524, 1.637, 18.99], [8.679, 8.1, 24.612], [8.678, 0.042, 24.67], [6.936, 3.217, 20.557], [2.35, 2.54, 16.339], [6.279, 8.885, 16.81], [10.43, 2.892, 22.661], [8.143, 9.067, 17.744], [0.042, 8.238, 20.53], [3.288, 3.024, 20.569], [7.073, 9.802, 19.358], [5.18, 1.482, 23.14], [3.43, 8.144, 22.656], [1.678, 5.29, 24.666], [5.178, 5.291, 24.667], [4.977, 5.329, 18.736], [1.679, 1.481, 23.142], [8.68, 2.85, 24.616], [8.115, 0.227, 16.396], [6.894, 4.668, 19.004], [8.675, 5.29, 24.669], [6.927, 5.617, 22.853], [4.05, 9.486, 18.77], [6.932, 8.145, 22.655], [1.678, 8.099, 24.61], [6.931, 0.369, 22.853], [1.68, 0.04, 24.668], [3.491, 8.273, 20.498], [10.428, 4.145, 24.245], [1.211, 7.514, 14.814], [5.155, 9.464, 20.971], [5.273, 6.9, 20.776], [8.681, 1.482, 23.144], [10.426, 5.617, 22.855], [1.409, 0.137, 18.47], [0.536, 4.055, 13.609], [3.932, 9.002, 15.446], [0.669, 7.681, 16.486], [9.766, 1.157, 14.496], [0.05, 4.193, 18.908], [3.422, 6.813, 18.968], [7.334, 6.27, 15.595], [0.271, 3.985, 15.795], [8.669, 4.954, 17.135], [7.403, 2.789, 16.937], [5.209, 3.921, 17.101], [5.197, 6.482, 17.056], [3.894, 5.276, 13.715], [3.353, 7.526, 13.6], [5.81, 10.408, 14.981], [6.466, 4.832, 13.547], [2.056, 8.536, 17.444], [3.191, 4.178, 18.66], [3.875, 2.597, 17.294], [7.53, 7.308, 18.764], [1.769, 9.395, 20.362]]}, "structure_after_r2SCAN": {"cell_angstrom": [10.5, 10.5, 30.0], "elements": "O O O O O O Si O O O O O Si Si O O Si O O Si O O Si Si O O O Si O Si Si O O O O O Si O O O Si O O Si Si Si O Si Si Si Si Si O O Si Si O O O O O Si O O Si O O O O O O O Hf O Hf Hf O Hf Hf Hf O Hf O O O O O O O Hf Hf O Hf Hf O O O O Hf O O O Hf O O O O Hf O O O O O Hf O O O Hf Hf Hf O Hf O O O Hf Hf O O O O O O O O O O Hf Hf O O O Hf O La O O Nb O O O La La O La O O O La La O O O Nb O O", "tags": "1101110100001111010000111111010101100110101000101111100111111001100000012111212122221221212121112122112121121112211121111222212211221222212111221111111111111111111111", "positions_angstrom": [[10.169, 3.442, 11.047], [3.929, 1.176, 12.904], [5.738, 10.232, 6.443], [5.636, 8.724, 13.302], [5.199, 3.281, 12.172], [4.808, 1.69, 10.322], [6.43, 6.566, 7.671], [1.386, 5.348, 11.376], [1.25, 0.537, 7.556], [0.655, 1.933, 5.435], [3.642, 8.702, 6.881], [6.142, 5.999, 9.193], [7.395, 3.492, 13.732], [5.183, 6.925, 10.17], [10.106, 1.22, 9.192], [6.215, 0.413, 12.057], [0.728, 7.141, 8.072], [2.374, 2.167, 9.29], [9.621, 7.134, 5.525], [8.644, 1.46, 8.41], [10.139, 5.967, 7.829], [3.02, 0.403, 5.763], [5.059, 4.828, 12.686], [9.633, 0.765, 16.01], [7.905, 8.867, 11.806], [9.497, 1.031, 11.825], [9.156, 7.813, 16.628], [0.901, 3.939, 12.024], [0.461, 9.756, 5.33], [6.343, 9.211, 11.936], [0.999, 1.764, 8.592], [4.942, 5.97, 11.472], [2.16, 6.698, 7.42], [0.911, 7.323, 9.637], [7.91, 3.01, 12.283], [4.944, 6.432, 6.957], [1.363, 0.512, 5.939], [8.052, 2.275, 9.742], [9.966, 7.162, 11.803], [7.773, 0.113, 8.184], [3.501, 1.068, 9.642], [8.379, 9.39, 6.014], [8.415, 4.053, 14.856], [7.14, 9.61, 7.071], [4.124, 10.233, 6.82], [3.674, 7.267, 7.592], [6.58, 2.323, 14.528], [10.28, 2.947, 6.42], [0.962, 6.923, 11.195], [9.038, 8.11, 12.715], [2.435, 1.214, 12.194], [8.922, 2.419, 11.158], [2.053, 2.752, 11.897], [0.056, 8.493, 7.476], [9.87, 8.713, 6.024], [5.15, 1.685, 11.894], [1.332, 0.503, 13.101], [2.047, 7.854, 11.898], [8.34, 7.315, 13.905], [10.431, 6.973, 19.098], [9.886, 9.352, 13.335], [9.252, 5.818, 6.473], [8.962, 2.128, 6.958], [5.653, 8.404, 10.7], [10.212, 0.396, 13.12], [9.746, 4.379, 5.829], [3.961, 7.389, 9.187], [6.796, 8.162, 7.734], [7.65, 5.815, 6.878], [4.055, 0.388, 8.314], [0.745, 3.134, 7.736], [2.706, 0.291, 10.848], [5.137, 6.923, 23.127], [1.179, 6.034, 17.043], [4.246, 8.352, 17.158], [8.739, 5.725, 18.973], [5.136, 3.039, 24.6], [6.787, 8.309, 20.557], [3.387, 4.335, 24.23], [5.33, 0.56, 19.514], [1.637, 3.04, 24.603], [6.888, 9.586, 24.228], [10.387, 0.556, 22.842], [6.887, 3.085, 22.646], [6.643, 2.102, 18.993], [5.14, 8.291, 24.598], [5.137, 0.231, 24.652], [9.769, 9.607, 19.064], [3.385, 3.084, 22.646], [1.59, 5.743, 19.196], [3.387, 9.586, 24.228], [8.646, 7.474, 21.043], [6.885, 4.335, 24.23], [10.32, 3.251, 20.619], [1.693, 7.112, 20.948], [8.661, 4.567, 20.676], [3.387, 0.557, 22.839], [4.976, 1.315, 16.815], [8.635, 6.921, 23.128], [10.39, 8.336, 22.642], [0.121, 10.068, 16.428], [8.69, 2.047, 20.978], [10.387, 9.583, 24.229], [1.47, 1.928, 20.839], [3.388, 5.808, 22.841], [9.874, 2.091, 16.915], [5.102, 1.859, 21.053], [1.637, 6.921, 23.126], [1.692, 4.476, 20.798], [4.948, 4.308, 20.487], [3.503, 1.769, 18.973], [8.638, 8.29, 24.599], [8.637, 0.232, 24.657], [6.893, 3.367, 20.531], [2.278, 2.621, 16.357], [6.235, 9.014, 16.789], [10.388, 3.083, 22.648], [8.098, 9.182, 17.736], [-0.0, 8.393, 20.508], [3.245, 3.177, 20.547], [7.034, 9.935, 19.344], [5.138, 1.672, 23.128], [3.388, 8.334, 22.644], [1.637, 5.481, 24.654], [5.137, 5.481, 24.655], [4.936, 5.438, 18.681], [1.637, 1.671, 23.13], [8.638, 3.041, 24.603], [8.081, 0.329, 16.371], [6.857, 4.81, 18.994], [8.633, 5.481, 24.656], [6.886, 5.807, 22.841], [4.025, 9.621, 18.742], [6.891, 8.336, 22.643], [1.637, 8.29, 24.597], [6.89, 0.559, 22.84], [1.638, 0.231, 24.656], [3.454, 8.424, 20.474], [10.386, 4.335, 24.232], [1.183, 7.548, 14.806], [5.106, 9.631, 20.966], [5.224, 7.075, 20.814], [8.639, 1.673, 23.131], [10.385, 5.808, 22.842], [1.394, 0.256, 18.407], [0.543, 4.084, 13.571], [3.916, 9.052, 15.391], [0.63, 7.804, 16.461], [9.72, 1.206, 14.45], [0.015, 4.339, 18.891], [3.41, 6.945, 18.952], [7.316, 6.364, 15.555], [0.237, 4.087, 15.774], [8.619, 5.054, 17.111], [7.355, 2.878, 16.887], [5.175, 4.038, 17.07], [5.17, 6.601, 17.005], [3.936, 5.274, 13.712], [3.365, 7.523, 13.57], [5.767, 10.5, 14.924], [6.511, 4.901, 13.487], [2.041, 8.663, 17.39], [3.14, 4.299, 18.624], [3.828, 2.714, 17.268], [7.49, 7.44, 18.762], [1.732, 9.543, 20.309]]}, "run_times": ["melt and quench of 2 cells with the learned potential PET-MAD, 64 runs (166 atoms): 2,450 to 6,468 s each on 4 vCPUs (AMD EPYC, Intel Xeon).", "r²SCAN relaxation, 128 runs (166 atoms): 124 to 1,191 s each on 16 vCPUs (AMD EPYC, Intel Xeon).", "HSE06 single point, 4 runs (166 atoms): 526 to 824 s each on 16 vCPUs (AMD EPYC, Intel Xeon)."]}